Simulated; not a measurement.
{"film": "amorphous In–Ga oxide (In:Ga = 2:1)", "defect": "one H in an oxygen vacancy", "method": "Plane-wave PAW DFT in VASP 6.6.1, with the potentials In_d, Ga_d_GW, Zn, O and H, at 450 eV, in a periodic amorphous cell of about 72 metal atoms, made self-consistent at the one k-point (¼, ¼, ¼). Each run begins with a rough one in PBEsol, which in a charged cell gives a BRMIX warning, as it starts from neutral atoms. Every run is a single point at a structure that r²SCAN relaxed in our DFT code, in a cell that a learned potential had quenched. A defect's structure is a minimum from a search about one site. It needn't be the lowest there, nor its charge the stable one. The cell has one defect for about 100 O, and a uniform background cancels any charge. Its O are matched to the perfect film's by the least movement, which also names any vacant site, and a distance from the defect is from the nearest of that site and its H. r²SCAN and LAK are meta-GGAs, and HSE06 is a screened hybrid. A shift is a core electron's binding energy, as XPS sees it, less its element's mean in the perfect cell. An initial-state shift has no hole, and is that of the depth of r²SCAN's 1s level, for the metals too. A shift with the hole comes from the cost in total energy of taking an electron from one atom's O 1s, In 3d, Ga 2p or Zn 2p shell and out of the cell, while the valence electrons relax, without spin, and the atoms and the other core electrons are held. That cost less the 1s level's depth is set against its mean over eight O, or two atoms of that metal, drawn at random from the perfect cell, and the difference is added to the initial-state shift. A defect's cell is aligned with the perfect one on the levels of the half of the atoms that lie furthest from the defect. The atoms described are any hydroxyl's O, the nearest metal to any H on metal and, where electrons are trapped, the nearby metal or pair of metals whose spheres gain most s electrons in r²SCAN. Beside an H, those must also match the metals that hold the electrons in our DFT code. If that leaves no O or no metal, the most changed one is added, which is that within 4 Å whose 1s level the defect moves most, up or down. In, Ga and Zn count as bonded to O within 2.65, 2.35 and 2.5 Å, and to H within 2.45, 2.2 and 2.25, and H to O within 1.3.", "film's_making": "The film is modelled by 8 cubic, periodic and stoichiometric cells of 180 atoms, with no surface and no hydrogen of their own. A learned potential cooled each from a melt, at 10 K/ps from 1,900 to 700 K, at no pressure. r²SCAN relaxed the cells to zero pressure, though a cube keeps a shear stress of about 1 GPa, and aged them: it put a vacancy (neutral, and +2) or a proton at each O, or a hydride beside each metal atom, relaxed, undid that and relaxed again, and kept any form that was over 0.04 eV lower with no O–O or metal–metal bond. A wider search can still find lower ones. A sputtered or ALD film isn't made so, and its structure may differ.", "known_errors": "An initial-state shift can have the wrong sign beside a defect: in our first 450 or so defects, r²SCAN's hole added 0.4 to 1.0 eV at a hydroxyl, and took 0.3 to 1.0 eV from a metal with trapped electrons, 0.2 ± 0.1 from a hydride's metal and 0.1 ± 0.2 from an O beside a vacancy. Beside a charged defect that was alone, with no free carriers, the shifts would be roughly 0.2 eV higher for each positive charge and lower for each negative one, which can be 100% of them, and that isn't added. The few drawn atoms leave the zero of the shifts with a hole unsure by about 0.04 eV, or 8% of a shift of 0.5 eV. In five defects' cells, a cutoff of 600 eV or four k-points moved r²SCAN's shifts by at most 0.01 eV, or 2% of their mean size. Between gases, such shifts were within about 5% of those of PySCF with all electrons, though each metal had only two or three gases. No larger cell was tried, and no second code has repeated a film.", "lab_check": "Against hydroxyls' measured O 1s shifts in eight crystalline hydroxides and oxyhydroxides, r²SCAN's were 14% (0.16 eV) off on average, mostly too small, which passes our bar of 25%. LAK's and HSE06's were 12% off. In amorphous InGaZnO₄, ZnGa₂O₄ and ZnAl₂O₄, seven separations of O 1s from a metal's line, less the same in that metal's own oxide, were 92% (0.23 eV) off in r²SCAN, which misses that bar, though the sources themselves scatter by 0.1 to 0.3 eV. The shifts of metal–metal bonds in GaSe and InSe had the right sign and were 33% too small, but are too few for a test. No shift at a vacancy or a hydride was checked.", "series": "XPS shifts: single H atoms in oxygen vacancies in amorphous In–Ga oxide (In:Ga = 2:1)", "cell": {"name": "cell 3, site 124", "atoms_with_no_defect": "In48 Ga24 O108", "side_Å": 13.19, "film's_density_g/cm³": 6.44}, "charge": "+1", "hydrogen_is": "H on metal", "metals_about_the_vacant_site_in_the_perfect_film": "In2Ga", "atoms_within_4_Å_of_the_defect_or_described_below,_by_their_numbers_in_this_cell,_xyz_in_Å": "the vacant site: 0.26 0.02 -0.21; H 179: 0.00 0.00 0.00; Ga 49: 0.55 -0.71 1.59; In 29: -0.87 1.59 -0.29; In 24: 2.60 0.74 -0.42; O 162: 1.13 2.26 -0.85; O 100: 0.94 -2.41 0.65; O 106: -1.26 -1.51 1.81; O 111: 2.44 -0.13 1.39; O 164: 0.14 0.90 2.59; O 172: -0.64 -2.13 -1.76; O 88: -2.05 0.96 -1.96; O 136: -2.59 1.31 1.14; O 77: 3.02 -1.12 -1.38; In 11: -1.11 -3.04 0.16; In 3: -1.33 -0.68 -3.13; In 34: -3.17 -0.75 1.42; Ga 51: 2.64 -2.63 -0.35; O 159: 0.42 0.35 -3.83; In 38: 1.07 2.13 -3.12; O 167: 1.00 -1.54 3.30; O 119: -1.40 3.55 0.04; O 147: 3.09 1.48 -2.47; O 115: -3.14 -2.31 0.01; In 47: -1.74 1.54 3.18", "atoms": [{"line": "O 1s of atom 162", "is": "the most changed O within 4 Å", "neighbours_(and_how_many_O_each_metal_has)": "In at 2.16 Å (5 O), In at 2.18 Å (4 O), In at 2.27 Å (5 O), In at 2.30 Å (6 O)", "from_the_defect_Å": 2.48, "in_the_perfect_film": "In at 2.17 Å (6 O), In at 2.22 Å (6 O), In at 2.22 Å (5 O), In at 2.24 Å (5 O)", "moved_from_there_Å": 0.25, "initial-state_shift_in_r²SCAN_eV": 0.47, "of_which_the_change_from_the_perfect_film_eV": 0.52, "shift_with_the_hole_eV": {"r²SCAN": 0.28, "LAK": 0.3, "HSE06": 0.3}}, {"line": "Ga 2p of atom 49", "is": "the nearest metal to an H on metal", "neighbours": "O at 1.94, 1.95, 1.98, 1.98 and 1.99 Å; H at 1.83 Å; nearest metal In at 2.86 Å", "from_the_defect_Å": 1.83, "in_the_perfect_film": "O at 1.90, 1.97, 2.00, 2.00, 2.03 and 2.03 Å; nearest metal In at 2.87 Å", "moved_from_there_Å": 0.07, "initial-state_shift_in_r²SCAN_eV": -0.19, "of_which_the_change_from_the_perfect_film_eV": 0.51, "shift_with_the_hole_eV": {"r²SCAN": -0.31, "LAK": -0.33, "HSE06": -0.31}}], "other_atoms_within_4_Å": {"columns": "the atom (and its neighbours), its distance from the defect in Å, its initial-state shift in r²SCAN, and the change in that from the perfect film, in eV", "rows": ["In 29 (4 O and 1 H, was 5 O) 1.84 0.56 0.45", "In 24 (5 O, was 6 O) 2.45 0.24 0.42", "O 100 (In2Ga2) 2.66 -0.04 0.20", "O 106 (In3Ga) 2.67 0.06 0.11", "O 111 (In2Ga, was In3Ga) 2.71 -0.27 0.48", "O 164 (In2Ga) 2.75 -0.45 0.24", "O 172 (In3) 2.80 -0.64 -0.01", "O 88 (In2Ga) 2.99 0.49 0.05", "O 136 (In4) 3.12 0.53 0.06", "O 77 (In3Ga) 3.20 0.34 0.20", "In 11 (6 O) 3.24 -0.18 0.10", "In 3 (6 O) 3.40 -0.36 -0.13", "In 34 (5 O) 3.55 0.38 0.04", "Ga 51 (5 O) 3.56 0.11 0.07", "O 159 (In3) 3.64 -0.37 -0.01", "In 38 (5 O) 3.68 0.07 0.06", "O 167 (In3Ga) 3.77 -0.32 0.17", "O 119 (In2Ga) 3.81 0.03 -0.03", "O 147 (In3Ga) 3.89 0.56 0.09", "O 115 (In2Ga) 3.90 -0.01 0.08", "In 47 (5 O) 3.94 -0.23 0.09"]}, "initial-state_shifts_in_r²SCAN_of_the_cell's_107_O": {"mean_change_from_the_perfect_film_of_the_14_within_4_Å_eV": 0.15, "greatest_eV": {"here": 1.19, "at_the_same_sites_in_the_perfect_film": 1.18}, "number_over_+0.8_eV": {"here": 4, "at_the_same_sites_in_the_perfect_film": 4}}, "rough_addition_to_the_shifts_beside_the_defect_if_it_were_alone,_with_no_background_or_free_carriers,_as_a_point_charge_in_the_film's_calculated_static_permittivity_eV": 0.17, "mean_seconds_for_one_hole_on_16_vCPUs,_with_the_last_two_starting_from_r²SCAN's_orbitals": {"the start in PBEsol": 332, "r²SCAN": 515, "LAK": 761, "HSE06": 3627}, "run_times": ["r²SCAN ground state, with core levels and field gradients, in VASP, 2 runs (180 atoms): 478 to 1,109 s each on 16 vCPUs (AMD EPYC, Intel Xeon).", "single points with a core hole in r²SCAN, then LAK, then HSE06, in VASP, 2 runs (180 atoms): 4,751 to 5,723 s each on 16 vCPUs (AMD EPYC).", "LAK ground state, with core levels and field gradients, in VASP (180 atoms): 941 s on 16 vCPUs (Intel Xeon).", "HSE06 ground state, with core levels and field gradients, in VASP (180 atoms): 2,152 s on 16 vCPUs (AMD EPYC)."]}